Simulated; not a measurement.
{"formula": "BaZnO2", "space_group": "Pna2_1", "property": "electronic permittivity and Born charges", "method": {"name": "HSE06 perturbation theory, with the ions held, on the structure from r²SCAN", "program": "dft", "known_error": "In our tests of HSE06 on 19 crystals without moments, the electronic permittivity was typically 2% from the measured one, and at worst 35% too low."}, "notes": ["The indices and the reflectance, at normal incidence, hold well below the gap and above the vibrations, and the polarisability is by Clausius and Mossotti's relation. A single permittivity is a mean over directions, and the single index and the reflectance follow from the mean electronic permittivity. The principal indices are listed lowest first, and the birefringence is their spread.", "Tensors have x along a and y in the plane of a and b, and a Born tensor is that of the atom at its site's listed position, with a row for each direction of the field. An element's sites are numbered in the structure's order.", "The structure's stability wasn't tested in HSE06.", "The remaining notes are on the crystal's structure and ground state.", "The gap in r²SCAN is typically 20 to 30% too narrow, by our tests."], "caution": "The crystal's structure or ground state is in some doubt; see the notes after the results.", "values": {"electronic_permittivity": 3.61, "refractive_index": 1.9, "principal_refractive_indices": [1.876, 1.882, 1.94], "birefringence": 0.064, "reflectance_below_the_gap": 0.096, "electronic_polarisability_Å3_per_formula_unit": 7.58, "electronic_permittivity_tensor": [[3.76, 0, 0], [0, 3.52, 0], [0, 0, 3.54]], "born_charges_e": [{"site": "Ba", "mean": 2.64, "tensor": [[2.68, -0.03, -0.1], [-0.08, 2.56, -0.14], [-0.13, -0.14, 2.68]]}, {"site": "Zn", "mean": 1.93, "tensor": [[2.09, -0.08, -0.04], [-0.03, 1.85, 0.06], [-0.11, 0.11, 1.87]]}, {"site": "O1", "mean": -2.29, "tensor": [[-2.21, -0.07, 0.07], [-0.09, -2.25, -0.13], [0.04, -0.17, -2.4]]}, {"site": "O2", "mean": -2.29, "tensor": [[-2.55, -0.05, 0.07], [0.12, -2.17, -0.08], [0.06, -0.14, -2.15]]}]}, "structure": {"cell": {"a": 6.34, "b": 7.34, "c": 5.863}, "sites": [["Ba", "4a", 0.1419, 0.1114, 0], ["Zn", "4a", 0.0762, 0.633, 0.0057], ["O", "4a", 0.0027, 0.4168, 0.8245], ["O", "4a", 0.1166, 0.1587, 0.4446]], "relaxed_in": "r²SCAN", "starting_structure": "a calculated one from the Alexandria database"}, "ground_state": {"method": "r²SCAN", "program": "dft", "energy_above_hull_meV_per_atom": 79, "magnetic_order": "none"}, "notes_on_the_results": {"notes": ["The remaining notes are on the crystal's structure and ground state.", "The crystal lies 79 meV per atom above another structure of this formula, a measured one (COD 1540010) in space group P3_121."]}, "run_times": {"this_property": ["HSE06 single point (16 atoms, 3×3×3 k-mesh): 22 s on 16 vCPUs (Intel Xeon).", "HSE06 DFPT permittivity and Born charges with their ground state (16 atoms, 3×3×3 k-mesh, further k-points of its own for the field's response): 75 s on 32 vCPUs (Intel Xeon).", "Together these used 46 vCPU-minutes."]}}